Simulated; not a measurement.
{"formula": "TiIrZnAl", "space_group": "F-43m", "property": "dielectric response", "method": {"name": "r²SCAN perturbation theory, at 0 K", "program": "dft", "known_error": "In our tests against measurements, in r²SCAN, electronic permittivities over 5, in transition metals' compounds, were typically 16% too high (12 crystals), and static ones over 40 were from 6 to 130% too high, the largest worst (8, mostly measured at room temperature)."}, "notes": ["In our tests on crystals that have gaps under 1.5 eV and no Pb or Bi, the electronic permittivity was up to 40% off.", "The indices and the reflectance, at normal incidence, hold well below the gap and above the vibrations, and the polarisability is by Clausius and Mossotti's relation.", "The listed frequencies are harmonic, at Γ and transverse, with each degenerate set given once. Stability away from Γ wasn't calculated.", "The static permittivity is for a cell that keeps its shape, so it leaves out any part from a piezoelectric strain.", "The values leave out spin–orbit coupling.", "The remaining notes are on the crystal's structure and ground state.", "In an intermetallic compound, boride, carbide or silicide of a transition metal, the gap in r²SCAN can be too wide as well as too narrow."], "caution": "Some of these results are doubtful; see the notes after them.", "values": {"static_permittivity": 51.8, "electronic_permittivity": 24.6, "ionic_permittivity": 27.2, "refractive_index": 4.96, "principal_refractive_indices": [4.956, 4.956, 4.956], "birefringence": 0.0, "reflectance_below_the_gap": 0.441, "electronic_polarisability_Å3_per_formula_unit": 12.1, "static_permittivity_tensor": [[51.8, 0, 0], [0, 51.8, 0], [0, 0, 51.8]], "electronic_permittivity_tensor": [[24.6, 0, 0], [0, 24.6, 0], [0, 0, 24.6]], "born_charges_e": [{"site": "Ti", "mean": 1.89}, {"site": "Ir", "mean": -6.77}, {"site": "Zn", "mean": 3.03}, {"site": "Al", "mean": 1.85}], "infrared_active_frequencies_cm-1": [123, 265, 297], "permittivity_that_each_adds": [25.8, 0.8, 0.6], "other_optical_frequencies_cm-1": [], "highest_polar_longitudinal_frequency_cm-1": 303}, "structure": {"cell": {"a": 6.117}, "sites": [["Ti", "4a", 0, 0, 0], ["Ir", "4c", 0.25, 0.25, 0.25], ["Zn", "4d", 0.75, 0.75, 0.75], ["Al", "4b", 0.5, 0.5, 0.5]], "relaxed_in": "r²SCAN", "starting_structure": "a calculated one from the Alexandria database"}, "ground_state": {"method": "r²SCAN", "program": "dft", "energy_above_hull_meV_per_atom": 0, "magnetic_order": "none"}, "notes_on_the_results": {"notes": ["The k-mesh may be coarse for the vibrations. It wasn't refined further, since a small error in their forces would change the static permittivity by under 4%.", "The least direct gap is only 1.07 eV in r²SCAN, whose gaps are usually too narrow, so the electronic permittivity and the figures that grow with it may be too large. In our tests r²SCAN's ε∞ was 7% above measurement in GaAs, but 29% in Cu₂O, whose band edge has d states.", "Of the 27.2 that the ions add to the mean permittivity, 25.8 comes from the vibration at 123 cm⁻¹ (kinetic energy 60% Zn and 35% Ir). The polar vibrations' mean frequency, weighted by what each adds and taken over inverse squares, is 125 cm⁻¹.", "The lowest optical vibration's kinetic energy is 60% Zn and 35% Ir, and the highest one's 88% Al."]}, "run_times": {"this_property": ["r²SCAN DFPT Γ-point phonons, permittivity and Born charges with their ground state (4 atoms, 7×7×7 k-mesh, further k-points of its own for the field's response): 21 s on 4 vCPUs (AMD EPYC)."]}}